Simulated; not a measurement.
{"formula": "SrZr4(PO4)6", "space_group": "R-3", "property": "surface energy and band edges", "of": {"face": "(0 0 0 1)", "termination": "Zr, with 3 O at 1.12 Å beneath it as cut"}, "method": {"name": "r²SCAN on a slab, with HSE06 for the band edges that are marked so", "program": "dft", "known_error": "In our tests on ten faces, ionisation energies were on average 0.4 eV off in HSE06 and 0.8 in r²SCAN, and up to 1.1 and 1.7 too low (MgO), and seven faces' affinities 0.3 and 0.4 eV off on average, and up to 0.9 and 1.2; the surface energy is untested."}, "notes": ["The band edges are the crystal's own, and leave out the face's states in the gap.", "The cut isn't flat, but goes round some atoms.", "The cut breaks 9.1 Zr–O (2.14 Å) bonds per nm², for the two new faces together.", "The slab is bare and stoichiometric. A learned potential (PET-OMat) chose its cut and starting positions, from which r²SCAN relaxed it, with its middle held. A reconstruction may have been missed.", "The remaining notes are on the crystal's structure and ground state.", "The gap in r²SCAN is typically 20 to 30% too narrow, by our tests."], "caution": "Some of these results are doubtful; see the notes after them.", "values": {"surface_energy_J_per_m2": 0.88, "ionisation_energy_eV": 8.65, "electron_affinity_eV": 3.44, "ionisation_energy_hse06_eV": 9.51, "electron_affinity_hse06_eV": 3.09, "gap_at_face_eV": 4.86, "filled_surface_states_above_valence_top_eV": 0.36, "tensile_surface_stress_averaged_over_directions_N_per_m": -1.5, "outer_atoms_move_out_from_slab_middle_A": {"Zr": -1.64}}, "structure": {"cell": {"a": 8.738, "c": 23.458}, "sites": [["Sr", "3a", 0, 0, 0], ["Zr", "6c", 0, 0, 0.1496], ["Zr", "6c", 0, 0, 0.3559], ["P", "18f", 0.0083, 0.2907, 0.7476], ["O", "18f", 0.0025, 0.1822, 0.0881], ["O", "18f", 0.0035, 0.8086, 0.1972], ["O", "18f", 0.0568, 0.2201, 0.4029], ["O", "18f", 0.0652, 0.2187, 0.6975]], "relaxed_in": "r²SCAN", "starting_structure": "a calculated one from the Materials Project", "slab": {"atoms": 105, "thickness_A": 23.5, "surface_cell": {"a": 8.74, "b": 8.74, "gamma": 120.0}}}, "ground_state": {"method": "r²SCAN", "program": "dft", "energy_above_hull_meV_per_atom": 0, "magnetic_order": "none"}, "notes_on_the_results": {"notes": ["Relaxing moves Zr atoms by up to 1.6 Å, so the values are of a face that has rearranged, and may no longer end as it was cut."]}, "run_times": {"this_property": ["The learned potential PET-OMat, first guess at the structure, which DFT may not use (35 atoms): 10 s on 4 vCPUs (Intel Xeon).", "The learned potential PET-OMat, screening and relaxations of candidate slabs, 5 runs: from 3.5 min (at most 128 atoms, 1 face) to 17 min (at most 200 atoms, 5 faces) on 16 vCPUs, summing to 43 min.", "r²SCAN relaxation in a fixed cell, 6 runs (4 k-points, cell with vacuum): from 20 s (70 atoms, 9 steps) to 1.9 min (105 atoms, 14 steps) on 16 vCPUs (AMD EPYC), summing to 7.0 min.", "r²SCAN single point, 11 runs: from 13 s (70 atoms, 4 k-points, cell with vacuum) to 5.2 min (105 atoms, 42 k-points, cell with vacuum) on 16 vCPUs (AMD EPYC), summing to 14 min.", "r²SCAN single point, 3 runs (35 atoms, 36 k-points): 31 to 40 s each on 4 vCPUs (AMD EPYC), summing to 1.7 min.", "r²SCAN single point with band energies, 3 runs (cell with vacuum): from 68 s (105 atoms, 9 k-points, bands at 8 k-points) to 3.8 min (175 atoms, 6 k-points, bands at 17 k-points) on 16 vCPUs (AMD EPYC), summing to 7.1 min.", "r²SCAN single point with band energies (35 atoms, 16 k-points, bands at 1 k-point): 11 s on 4 vCPUs (AMD EPYC).", "HSE06 single point with band energies (35 atoms, 16 k-points, bands at 1 k-point): 29 s on 16 vCPUs (AMD EPYC).", "HSE06 single point, 2 runs (cell with vacuum): 60 s (70 atoms, 4 k-points) and 1.9 min (105 atoms, 2 k-points) on 16 vCPUs (AMD EPYC).", "Together these used 20 vCPU-hours.", "These runs were for 3 cuts of its faces together."]}}